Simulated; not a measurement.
{"formula": "Ga2S3", "space_group": "Cc", "property": "spin–orbit splittings at the band edges", "method": {"name": "r²SCAN with spin–orbit coupling", "program": "dft", "known_error": "In our tests on 11 semiconductors with no atom heavier than tellurium, r²SCAN's split-off energies were typically 5% under the measured ones (in Carrier and Wei, arXiv:cond-mat/0403409), while its gaps are usually too narrow, and its spin splittings have had only one test against measurement (Sakano et al., arXiv:1205.3005)."}, "notes": ["The bands, and so the gap, were made self-consistent with spin–orbit coupling, with no atom moved.", "Coordinates of k are in the reciprocal axes of the conventional cell.", "The remaining notes are on the crystal's structure and ground state.", "The gap in r²SCAN is typically 20 to 30% too narrow, by our tests."], "structure": {"cell": {"a": 11.254, "b": 6.458, "c": 7.059, "beta": 121.07}, "sites": [["Ga", "4a", 0, 0.0664, 0], ["Ga", "4a", 0.1591, 0.4023, 0.4903], ["S", "4a", 0.0303, 0.4128, 0.1076], ["S", "4a", 0.2021, 0.0893, 0.6343], ["S", "4a", 0.3631, 0.413, 0.117]], "relaxed_in": "r²SCAN", "starting_structure": "a measured one from the Crystallography Open Database"}, "values": {"r²SCAN_gap_without_the_coupling_eV": 2.33, "r²SCAN_gap_with_the_coupling_eV": 2.33, "valence_top_at": "near k = (0, 0.15, 0)", "conduction_bottom_at": "Γ", "valence_spin_splitting_meV": 2, "conduction_spin_splitting_meV": 0, "conduction_spin_splitting_coefficient_α_eV_Å": "under 0.05"}, "measured": ["Measured: band gap 3.2 eV."], "ground_state": {"method": "r²SCAN", "program": "dft", "energy_above_hull_meV_per_atom": 0, "magnetic_order": "none"}, "notes_on_the_results": {"notes": ["Without the coupling, neither edge is a threefold level that lies clear of the other bands, so no split-off energy is given.", "Spins at the valence edge: the band's two branches lie 2.1 meV apart. The edge lies 0.142 Å⁻¹ from Γ, where time reversal makes them meet, and 2.6 meV higher than the band there. That is more than the splitting, so the edge has been moved by something else, and no Rashba coefficient describes it.", "Spins at the conduction edge: the band's two branches lie within 1 meV of each other. Near Γ they have no splitting that is linear in k, or one with a coefficient under 0.05 eV Å."]}, "run_times": {"this_property": ["r²SCAN+SOC single point with band energies (10 atoms, 48 k-points, with a search for the band edges): 2.5 min on 16 vCPUs (Intel Xeon)."]}}